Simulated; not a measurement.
{"formula": "La3CuGeSe7", "space_group": "P6_3", "property": "the gap in a hybrid whose exact exchange follows the crystal's screening at every distance", "method": {"name": "a range-separated dielectric-dependent hybrid, starting from the crystal as relaxed in r²SCAN+rVV10", "program": "dft", "run_in": "DD-RSH-CAM with spin–orbit coupling", "in_general": "DD-RSH-CAM (Chen et al., 2018, Phys. Rev. Materials 2, 073803) has full exact exchange at short range, and at long range a share 1/ε∞, by r²SCAN. Elements beyond Ni bring spin–orbit coupling, except beside some lanthanides. Zero-point motion is omitted. On 37 semiconductors without O or Cu, at measured cells, its mean error was 0.16 eV, and plain HSE06's 0.22. Many oxides' gaps are 0.5 to 1 eV too wide. The DFT code gives the permittivity, the screening and the levels. Our own scripts fit the range, and find the band edges, taking levels between the k-mesh's points from a like hybrid of shorter range.", "caveats": ["In our tests DD-RSH-CAM gives Cu₂O its measured gap, but makes those of CuCl, CuBr and CuI 0.5 to 0.8 eV too wide."]}, "notes": ["In our tests DD-RSH-CAM gives Cu₂O its measured gap, but makes those of CuCl, CuBr and CuI 0.5 to 0.8 eV too wide."], "structure": {"cell": {"a": 10.718, "c": 6.154}, "sites": [["La", "6c", 0.1306, 0.3562, 0], ["Cu", "2a", 0, 0, 0.0274], ["Ge", "2b", "1/3", "2/3", 0.4147], ["Se", "2b", "1/3", "2/3", 0.7924], ["Se", "6c", 0.0926, 0.2524, 0.5165], ["Se", "6c", 0.1006, 0.5797, 0.2644]], "relaxed_in": "r²SCAN+rVV10", "starting_structure": "a measured one from the Crystallography Open Database"}, "values": {"band_gap_by_DD-RSH-CAM_in_eV": 2.31, "excess_of_the_least_direct_gap_over_the_band_gap_by_DD-RSH-CAM_in_eV": 0.11, "electronic_permittivity_by_r²SCAN": 7.98, "inverse_range_of_the_screening_in_Å⁻¹": 1.25}, "notes_on_the_results": {"notes": ["The DFT code calculated the crystal as relaxed in r²SCAN+rVV10, with no atom moved, and made its orbitals self-consistent in the dielectric-dependent hybrid DD-RSH-CAM. Here its share of exact exchange falls from 100% at short range to 12.5% at long range, and the rest is PBE's. The share is half way down when two electrons are 0.38 Å apart.", "The share at long range is the inverse of the electronic permittivity, which by perturbation theory in r²SCAN is 7.98, the mean of the principal values 7.82, 8.06 and 8.06.", "The inverse range, μ = 1.25 Å⁻¹, is fitted to the screening, as calculated at 1348 wavevectors in the random-phase approximation on r²SCAN's bands.", "Band gap in DD-RSH-CAM, with spin–orbit coupling: 2.31 eV, indirect, from a point near k = (0, 0, 0.12) to a point near k = (0, 0, 0.35). At their nearest, the two edges' k-points lie 0.23 Å⁻¹ apart. The least direct gap is 2.42 eV, at a point near k = (0, 0, 0.33). Without the coupling the band gap is 2.45 eV. The change that the coupling makes was found on a coarser k-mesh. Here k is in the reciprocal axes of the conventional cell."]}, "run_times": {"this_calculation": ["r²SCAN DFPT permittivity and Born charges with their ground state (24 atoms, 45 k-points, further k-points of its own for the field's response): 56 s on 16 vCPUs (AMD EPYC).", "RPA@r²SCAN dielectric matrix at one q-point with its ground state (24 atoms, 2 k-points, 2,554 empty bands, 100 eV screening cutoff): 6.0 min on 16 vCPUs (Intel Xeon).", "DD-RSH-CAM single point (24 atoms, 36 k-points): 4.4 min on 32 vCPUs (AMD EPYC).", "DD-RSH-CAM single point (24 atoms, 12 k-points): 4.1 min on 16 vCPUs (AMD EPYC).", "DD-RSH-CAM's screened stand-in single point with band energies (24 atoms, 36 k-points, bands at 6 k-points): 7.2 min on 32 vCPUs (AMD EPYC).", "DD-RSH-CAM's screened stand-in single point with band energies (24 atoms, 12 k-points, bands at 7 k-points): 5.2 min on 16 vCPUs (AMD EPYC).", "r²SCAN+SOC single point with band energies (24 atoms, 16 k-points, with a search for the band edges over many further k-points): 36 s on 16 vCPUs (AMD EPYC).", "DD-RSH-CAM+SOC single point (24 atoms, 12 k-points): 13 min on 32 vCPUs (AMD EPYC).", "DD-RSH-CAM's screened stand-in+SOC single point with band energies (24 atoms, 12 k-points, bands at 3 k-points): 78 min on 8 vCPUs (Intel Xeon).", "Together these used 28 vCPU-hours."]}}